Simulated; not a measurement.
{"formula": "Sr2Ca2Mn3FeO12", "space_group": "Pm", "property": "magnetic ground state among collinear orders", "method": {"name": "r²SCAN+U (U = 1.7 eV on Mn and 2.5 eV on Fe)", "program": "dft", "known_error": "On oxides and halides with a U in our tests, it told rightly whether a magnet has a net moment or is an antiferromagnet in 158 of 184, missed measured ordered moments by 0.3 μB on average, and gave an order to 10 of 11 that really have none. Its competing phases and elements may have used any of our builds. Put on one zero, their energies agreed within 0.13 meV per atom in nine of ten, but about one magnetic run in fifty ended in another state."}, "notes": ["The moments are spins alone, and a site's is that within a sphere whose radius is about 0.4 of its atom's shortest bond.", "A label such as Mn1 counts that element's sites, in the structure's order.", "The polarisation is averaged over about 0.1 eV."], "caution": "Some of these results are doubtful; see the notes after them.", "structure": {"cell": {"a": 7.577, "b": 7.536, "c": 7.577, "beta": 90.03}, "sites": [["Sr", "1a", 0.0124, 0, 0.0004], ["Sr", "1a", 0.5101, 0, 0.0007], ["Sr", "1b", 0, 0.5, 0], ["Sr", "1b", 0.4917, 0.5, 0.5003], ["Ca", "1a", 0.0055, 0, 0.5004], ["Ca", "1a", 0.5027, 0, 0.5001], ["Ca", "1b", -0.0161, 0.5, 0.4996], ["Ca", "1b", 0.5023, 0.5, 0.0003], ["Mn", "2c", 0.2516, 0.2505, 0.2528], ["Mn", "2c", 0.2514, 0.2505, 0.7477], ["Mn", "2c", 0.7506, 0.2497, 0.2521], ["Fe", "2c", 0.7505, 0.2497, 0.7483], ["O", "1a", 0.2769, 0, 0.2264], ["O", "1a", 0.2748, 0, 0.7744], ["O", "1a", 0.7194, 0, 0.2726], ["O", "1a", 0.7246, 0, 0.7302], ["O", "1b", 0.2179, 0.5, 0.2873], ["O", "1b", 0.2192, 0.5, 0.7135], ["O", "1b", 0.7802, 0.5, 0.2436], ["O", "1b", 0.774, 0.5, 0.7574], ["O", "2c", 0.0012, 0.2218, 0.2742], ["O", "2c", 0.0027, 0.2252, 0.7267], ["O", "2c", 0.2757, 0.2153, 0.4999], ["O", "2c", 0.2374, 0.277, 0.0009], ["O", "2c", 0.4987, 0.2786, 0.7711], ["O", "2c", 0.5005, 0.2812, 0.2295], ["O", "2c", 0.7684, 0.2364, 0.0018], ["O", "2c", 0.732, 0.2639, 0.4993]], "relaxed_in": "r²SCAN+U (U = 1.7 eV on Mn and 2.5 eV on Fe)", "starting_structure": "a calculated one from the Materials Project"}, "values": {"magnetic_order": "ferrimagnetic", "kind_of_order_is_decided_in_this_method": true, "net_moment_μB_per_formula_unit": 7.0, "magnetisation_T": 0.38, "site_moments_μB": {"Mn1": -2.56, "Mn2": 2.66, "Mn3": 2.65, "Fe": 3.43, "O15": 0.03, "O16": 0.03}, "spin_polarisation_at_fermi_level_percent": 88, "whole_band_gap_of_the_insulating_spin_eV": 0.79, "list_of_orders": [{"order": "the ground state's order (spins opposed in all of the Mn1–Mn2 pairs at 3.75 Å, none of the Mn3–Mn3 pairs at 3.77 Å, all of the Mn1–Mn3 pairs at 3.78 Å and all at 3.80 Å)", "energy_meV_per_magnetic_atom": -12.2}, {"order": "spins opposed in half of the Mn1–Mn2 pairs at 3.75 Å, none of the Mn3–Mn3 pairs at 3.77 Å, half of the Mn1–Mn3 pairs at 3.78 Å and half at 3.80 Å", "energy_meV_per_magnetic_atom": -8.1}, {"order": "spins opposed in all of the Mn1–Mn2 pairs at 3.75 Å, all of the Mn3–Mn3 pairs at 3.77 Å, half of the Mn1–Mn3 pairs at 3.78 Å and half at 3.80 Å", "energy_meV_per_magnetic_atom": -5.1}, {"order": "parallel spins", "energy_meV_per_magnetic_atom": 0}, {"order": "Fe opposed to Mn", "energy_meV_per_magnetic_atom": 35}, {"order": "spins opposed in all of the Mn1–Mn2 pairs at 3.75 Å, all of the Mn3–Mn3 pairs at 3.77 Å, all of the Mn1–Mn3 pairs at 3.78 Å and all at 3.80 Å", "energy_meV_per_magnetic_atom": 63}]}, "ground_state": {"method": "r²SCAN+U", "program": "dft", "energy_above_hull_meV_per_atom": 40}, "notes_on_the_results": {"notes": ["By their coarse meshes of k-points, the list's energies can be several meV off.", "Spins are opposed in all of the Mn1–Mn2 pairs at 3.75 Å and in none of the Fe–Mn3 pairs at 3.76 Å. The pairs that O bridges at over 140° are Fe–O–Mn at 3.76 to 3.82 Å (163 to 170°), all parallel; Fe–O–Fe at 3.77 Å (166 to 168°), all parallel; and Mn–O–Mn at 3.77 Å (158 to 166°) and 3.83 Å (167°), 4/7 opposed.", "This is the lowest state found from 56 collinear starts. The list's distances and energies, per Mn or Fe atom, are from rougher runs with fewer k-points, on the structure relaxed from parallel spins. With the two compared states relaxed and with the full k-points, this state lies 13.8 meV per Mn or Fe atom below parallel spins. The list leaves out further states, from −5.0 up.", "The electrons with a U may settle in several states, and this is the lowest that a search found in this cell.", "It is a half-metal, with its gap in the minority spin. The polarisation's average reaches an edge of that gap, so the polarisation isn't a half-metal's 100% in the other spin, and the crystal may only be near one.", "The crystal comes out as a metal with its U, which suits insulators: a U favours moments, and an order of charges or orbitals that would open a gap can be missed."]}}